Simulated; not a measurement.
{"formula": "Li4YPu3S8", "space_group": "R-3m", "property": "orbital make-up of the electronic states", "method": {"name": "r²SCAN, with Löwdin's projections of the states", "program": "our DFT code", "known_error": "In our tests on 61 crystals, our DFT code and VASP agreed within 0.05 eV on a centre and 1 point on a share nine times in ten, but another choice of orbitals often changes a share by 10 to 60% of itself, and typically moves a centre by 0.1 eV, or by 0.3 for an early metal's d and 0.7 for a metal's p."}, "notes": ["Our DFT code projects the states on free atoms' orbitals, made orthogonal by Löwdin's method, and our own script averages over energy, so counts and shares are approximate.", "A shell's centre is the mean energy of the middle 80% of its filled states, over all its element's atoms, and its marks are the means around their 10% and 90% points. Its count includes its share of the bonds, so a formally empty shell has one too.", "In reality the 5f states of Pu are much changed by spin–orbit coupling and by correlation, which are left out, so their figures are only a rough guide.", "The shares of the highest filled and the lowest empty state are means over any states that are degenerate with them. Those within 0.3 eV can differ, since a flatter band nearby can outweigh that state.", "The rest of the states lies in shells that aren't named, such as most elements' outer s, or in no orbital, as between the atoms. Most metals' empty p shells aren't projected on, so their neighbours' counts and shares take in part of that weight.", "The d shells of Y and Pu are wide enough to take in part of the neighbours' states, so their weight in the filled states can be too high.", "The remaining notes are on the crystal's structure and ground state.", "A partly filled 5f shell has several states in r²SCAN, and a calculation can end in one that is up to 0.1 eV per atom above the lowest, with another gap and another ranking of the magnetic orders.", "r²SCAN puts the filled 5f levels of plutonium too high and the empty ones too low, so the real gap may be much wider than r²SCAN's.", "With spin–orbit coupling a gap in r²SCAN is usually too narrow, so it needn't be nearer the real one than the gap without.", "r²SCAN can choose the wrong magnetic order, or give one to a crystal that really has none."], "caution": "The crystal's structure or ground state is in some doubt; see the notes after the results.", "structure": {"cell": {"a": 7.979, "c": 18.493}, "sites": [["Li", "3a", 0, 0, 0], ["Li", "9e", 0.5, 0, 0], ["Y", "3b", 0, 0, 0.5], ["Pu", "9d", 0.5, 0, 0.5], ["S", "6c", 0, 0, 0.2511], ["S", "18h", 0.1644, 0.8356, 0.5837]], "relaxed_in": "r²SCAN", "starting_structure": "a calculated one from the Alexandria database"}, "values": {"filled_shells": {"Y 4d": {"electrons_per_atom": 1.7, "centre_eV": null, "lower_mark_eV": null, "upper_mark_eV": -2.1}, "Pu 6d": {"electrons_per_atom": 2.1, "centre_eV": null, "lower_mark_eV": null, "upper_mark_eV": -2.4}, "Pu 5f": {"electrons_per_atom": 5.3, "centre_eV": -0.72, "lower_mark_eV": -2.3, "upper_mark_eV": -0.1}, "S 3p": {"electrons_per_atom": 4.7, "centre_eV": -3.06, "lower_mark_eV": -4.3, "upper_mark_eV": -2.0}}, "shares_within_0.3_eV_of_the_valence_band_top_percent": {"Pu 5f": 93, "S 3p": 5, "Pu 6d": 1, "the rest": 1}, "shares_within_0.3_eV_of_the_conduction_band_bottom_percent": {"Pu 5f": 85, "S 3p": 6, "Pu 6d": 5, "Y 4d": 2, "the rest": 2}, "shares_of_the_highest_filled_state_percent": {"Pu 5f": 95, "S 3p": 4, "the rest": 1}, "shares_of_the_lowest_empty_state_percent": {"Pu 5f": 83, "Pu 6d": 9, "Y 4d": 3, "S 3p": 3, "the rest": 2}, "other_spins_edge_below_the_valence_band_top_eV": 1.64, "other_spins_edge_above_the_conduction_band_bottom_eV": 0.7, "top_and_bottom_have_opposite_spins": false}, "ground_state": {"method": "r²SCAN", "program": "our DFT code", "energy_above_hull_meV_per_atom": 7, "magnetic_order": "ferromagnetic"}, "notes_on_the_results": {"notes": ["Part of Y 4d lies far down, among the s bands, which pull its lower mark down to −12.0 eV, and can pull its centre too, which comes out at −4.17 eV, so neither is given as a value.", "Part of Pu 6d lies far down, among the s bands, which pull its lower mark down to −12.8 eV, and can pull its centre too, which comes out at −5.20 eV, so neither is given as a value.", "Energies are from the valence-band top, and states are counted down to −12 eV, or −17 for Y 4d, Pu 6d and S 3p. A shell may have gaps between its marks, so its centre is a mean and needn't be a level. Weight in a distant band can pull a mark far out, and the centre too.", "The remaining notes are on the crystal's structure and ground state.", "The ground state's moments on plutonium are the spins alone, without the orbital moments that spin–orbit coupling brings. The real moments on plutonium, and their order, may be quite different, or they may vanish."]}, "run_times": {"this_property": ["Our DFT code, r²SCAN single point with density of states (16 atoms, 5×5×5 k-mesh, 9×9×9 k-mesh for the density of states, spin-polarised): 65 s on 16 vCPUs (Intel Xeon)."]}}